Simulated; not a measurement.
{"formula": "MgCoRuP2", "space_group": "I-4m2", "property": "Bader charges", "method": {"name": "r²SCAN, with Bader's analysis of the density", "program": "our DFT code", "known_error": "In our tests on over 100 crystals, our DFT code's and VASP's mean charges of an element differed by 0.01 e in the median, and by about 0.3 e at most, in perchlorates, where our DFT code's match a calculation with all the electrons."}, "notes": ["A Bader charge is not an oxidation state: in a salt it's usually smaller, and in an alloy it also counts how the atoms share the space.", "Our own script averages the atoms' charges, and gives any maximum of the density on a bond between two like atoms of a non-metal or metalloid to those atoms.", "Electrons between the atoms, as in an electride, count as an atom's unless the density has a maximum there.", "The remaining notes are on the crystal's structure and ground state.", "r²SCAN puts the magnetic metals Cr, Fe and Co too low in energy beside many of their compounds, so one that has been made can seem unstable, most of all where that element is among its competing phases."], "structure": {"cell": {"a": 3.863, "c": 9.194}, "sites": [["Mg", "2a", 0, 0, 0], ["Co", "2c", 0, 0.5, 0.25], ["Ru", "2d", 0, 0.5, 0.75], ["P", "4e", 0, 0, 0.3791]], "relaxed_in": "r²SCAN", "starting_structure": "a calculated one from the Alexandria database"}, "values": {"mean_charges_e": {"Mg": 1.67, "Co": -0.03, "Ru": -0.45, "P": -0.59}, "mean_basin_volumes_Å3": {"Mg": 5.9, "Co": 12.3, "Ru": 17.3, "P": 16.6}}, "ground_state": {"method": "r²SCAN", "program": "our DFT code", "energy_above_hull_meV_per_atom": 57, "magnetic_order": "none"}, "run_times": {"this_property": ["Our DFT code, r²SCAN single point with Bader charges (5 atoms, 1,600 k-points): 20 s on 4 vCPUs (AMD EPYC)."]}}